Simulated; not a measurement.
{"guest": "B", "face": "tetragonal MoSi₂(110)", "about": "B in place of Si, from the face inwards. That bears on whether it gathers at the face of a growing film of MoSi2, or is buried in it. The face was cut from the crystal with a = 3.22, c = 7.87 Å, with Mo and Si outermost.", "method": "Plane-wave PAW DFT in VASP 6.6.1, with its usual datasets at 450 eV. rev-vdW-DF2 made the structures, from the proposals of the learned potential PET-MAD. RPBE, BEEF-vdW and r²SCAN+rVV10 are single points on those, with all lengths scaled to each one's own lattice. The face is an ideal one, in a small cell with no other defect, and energies are electronic unless they say otherwise. The slab is Mo18Si36, 11.4 Å thick with its lowest 18 atoms held, in a cell of 0.54 nm² by 24.9 Å. Its k-mesh is 3×3 for structures and 5×5 for energies, which are extrapolated from a Gaussian smearing of 0.2 eV, and have a dipole correction. The slab's runs have no spin, and each state was tested for a magnet from one start in rev-vdW-DF2. Against rev-vdW-DF2's, lengths are +0.5% in RPBE, +0.0% in BEEF-vdW, -0.5% in r²SCAN+rVV10. The guest is counted from BH3 less 3/2 H2, in the gas, and the atom that it replaces from solid Si, which needn't be in equilibrium with this compound.", "search": "One Si atom was replaced in each of 3 of its planes. At each site, PET-MAD relaxed 32 starts up to 1.5 Å off the site, and DFT the lowest one or two that stayed within 2.4 Å of it and left the other atoms on theirs. Any structure in which whole planes of the film had slid was set aside, even if lower, since these values are for the unfaulted film. The guest may be lower between the atoms, on top of the face, or where a neighbour has filled the site, none of which is sought here, and nor is any barrier.", "known_errors": ["Our check against measurements, mostly quoted ones, had only lone atoms in pure metals, with no halogen and only two on a lattice site. It added the interstitials' zero-point energies. For the deepest H's energy against the enthalpy of solution in the bulk, in 14 cases (H), rev-vdW-DF2 was off by a mean 0.11 eV (24% of their mean size), and by 21% in the changes between them, which met our mark. The first figure is 42% in RPBE, 52% in BEEF-vdW and 23% in r²SCAN+rVV10. For the face's state against the deepest, beside the enthalpy of segregation, in 15 cases (C, S, Si and H), rev-vdW-DF2 was off by a mean 0.29 eV (23% of their mean size), and by 56% in the changes between them, which missed our mark. The first figure is 25% in RPBE, 25% in BEEF-vdW and 30% in r²SCAN+rVV10. Those on a lattice site were off by 0.70 eV (50%) and 0.75 eV (79%), against measurements that we had marked beforehand as weak.", "In random samples, the differences between a case's states and tops moved by a mean 0.01 eV (1% of their mean size) and at most 0.10 eV, in 174 cases, with two more k-points each way in rev-vdW-DF2. Lone atoms' formation energies then moved by a mean 0.01 eV (1% of their mean size) and at most 0.14 eV, in 171 cases. The Bader charges' grid wasn't tested.", "Our DFT code, a second code with its own datasets, differed on the energies between states and tops by a mean 0.02 eV (1% of their mean size) and at most 0.14 eV, in 122 cases, and in r²SCAN+rVV10 by a mean 0.02 eV (1% of their mean size) and at most 0.15 eV, in 122 cases. It didn't repeat the formation energies.", "On lattice sites, a larger slab moved those differences in rev-vdW-DF2 by a mean 0.11 eV (13% of their mean size) and at most 0.53 eV, in 18 cases, and the formation energies by a mean 0.09 eV (5% of their mean size) and at most 0.59 eV, in 20 cases.", "Between the atoms, a larger slab moved those differences in rev-vdW-DF2 by a mean 0.08 eV (4% of their mean size) and at most 0.37 eV, in 9 cases, and the formation energies by a mean 0.05 eV (4% of their mean size) and at most 0.20 eV, in 9 cases.", "With three times the starts, on the same potential, 1 of 119 states and 1 of 15 tops were new or over 0.05 eV lower."], "sites": [{"site_under_the_outermost_atoms_Å": 0.0, "the_guest_lies": "beside or over the vacancy, rather than in it", "formation_energy_eV": {"rev-vdW-DF2": 0.18, "RPBE": 0.41, "BEEF-vdW": 0.25, "r²SCAN+rVV10": 0.21, "range": "0.23 eV, 88% of their mean size", "signs": "agree"}, "energy_over_that_at_4.5_Å_eV": {"rev-vdW-DF2": -0.4, "RPBE": -0.44, "BEEF-vdW": -0.55, "r²SCAN+rVV10": -0.56, "range": "0.16 eV, 33% of their mean size", "signs": "agree"}, "in_rev-vdW-DF2": {"move_off_the_site_Å": 1.62, "height_over_the_clean_face's_outermost_atoms_Å": -0.98, "nearest_neighbours_Å": {"Si": [2.0, 2.02, 2.06], "Mo": [2.3, 2.36]}, "bader_charge_e": -1.38, "largest_move_of_a_film_atom_Å": 0.39, "it_and_its_neighbours_Å": "B 0.00 0.00 -0.98; Si 0.72 1.26 -2.36; Si -0.78 -1.21 -2.39; Si -1.60 0.07 0.32; Mo -0.03 -2.14 -0.14; Mo -0.02 2.20 -0.12"}}, {"site_under_the_outermost_atoms_Å": 2.3, "the_guest_lies": "in the site", "formation_energy_eV": {"rev-vdW-DF2": 0.49, "RPBE": 0.75, "BEEF-vdW": 0.7, "r²SCAN+rVV10": 0.68, "range": "0.26 eV, 40% of their mean size", "signs": "agree"}, "energy_over_that_at_4.5_Å_eV": {"rev-vdW-DF2": -0.1, "RPBE": -0.1, "BEEF-vdW": -0.1, "r²SCAN+rVV10": -0.1, "range": "0.00 eV, of values near zero", "signs": "agree"}, "in_rev-vdW-DF2": {"move_off_the_site_Å": 0.23, "height_over_the_clean_face's_outermost_atoms_Å": -2.23, "nearest_neighbours_Å": {"Mo": [2.31, 2.49, 2.49, 2.54], "Si": [2.33, 2.45, 2.7, 2.7, 2.72]}, "bader_charge_e": -0.53, "largest_move_of_a_film_atom_Å": 0.3, "it_and_its_neighbours_Å": "B 0.00 0.00 -2.23; Mo 0.53 -0.91 -0.17; Si 1.16 -2.02 -2.29; Si -0.74 1.28 -0.28; Mo -1.43 -2.03 -2.32; Mo 2.48 0.22 -2.32; Mo 0.52 -0.91 -4.55; Si -2.69 0.24 -2.28; Si 1.14 2.45 -2.28; Si -0.77 1.33 -4.48"}}, {"site_under_the_outermost_atoms_Å": 4.5, "the_guest_lies": "in the site", "formation_energy_eV": {"rev-vdW-DF2": 0.59, "RPBE": 0.84, "BEEF-vdW": 0.8, "r²SCAN+rVV10": 0.77, "range": "0.25 eV, 33% of their mean size", "signs": "agree"}, "in_rev-vdW-DF2": {"move_off_the_site_Å": 0.16, "height_over_the_clean_face's_outermost_atoms_Å": -4.59, "nearest_neighbours_Å": {"Si": [2.41, 2.59, 2.62, 2.62, 2.66], "Mo": [2.49, 2.5, 2.52, 2.52, 2.8]}, "bader_charge_e": -0.52, "largest_move_of_a_film_atom_Å": 0.12, "it_and_its_neighbours_Å": "B 0.00 0.00 -4.59; Si 1.20 -2.08 -4.58; Mo 0.56 -0.97 -2.37; Mo 0.56 -0.98 -6.82; Mo 2.52 0.15 -4.58; Mo -1.39 -2.10 -4.58; Si -0.72 1.25 -6.74; Si 1.17 2.35 -4.57; Si -2.61 0.16 -4.57; Si -0.73 1.27 -2.38; Mo -1.40 2.42 -4.58"}}], "run_times": ["rev-vdW-DF2 single points on a crystal at several volumes in VASP, 2 runs (2 to 3 atoms): 395 to 444 s each on 16 vCPUs (AMD EPYC).", "RPBE single points on a crystal at several volumes in VASP, 2 runs (2 to 3 atoms): 23 to 72 s each on 16 vCPUs (AMD EPYC).", "BEEF-vdW single points on a crystal at several volumes in VASP, 2 runs (2 to 3 atoms): 395 to 454 s each on 16 vCPUs (AMD EPYC).", "r²SCAN+rVV10 single points on a crystal at several volumes in VASP, 2 runs (2 to 3 atoms): 367 to 568 s each on 16 vCPUs (AMD EPYC).", "a search with the learned potential PET-MAD, 4 runs (54 atoms): 40 to 52 s each on 16 vCPUs (AMD EPYC, Intel Xeon).", "rev-vdW-DF2 relaxation of a slab in VASP, with the learned potential PET-MAD choosing the steps, 7 runs (54 atoms): 353 to 999 s each on 16 vCPUs (AMD EPYC, Intel Xeon).", "rev-vdW-DF2 single point on a slab in VASP, with Bader's charges by critic2, 4 runs (54 atoms): 416 to 660 s each on 16 vCPUs (AMD EPYC, Intel Xeon).", "RPBE, BEEF-vdW and r²SCAN+rVV10 single points on a slab in VASP, 4 runs (54 atoms): 1,906 to 2,657 s each on 16 vCPUs (AMD EPYC, Intel Xeon).", "rev-vdW-DF2 test for spin in VASP, 4 runs (54 atoms): 1,227 to 5,185 s each on 16 vCPUs (AMD EPYC).", "rev-vdW-DF2 relaxation of a molecule, and its single points in four functionals, in VASP, 2 runs (2 to 4 atoms): 132 to 462 s each on 16 vCPUs (AMD EPYC)."]}